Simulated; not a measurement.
{"formula": "SrAgAu", "space_group": "P-6m2", "property": "plasma frequency and Fermi velocity", "method": {"name": "r²SCAN", "program": "The DFT code and BoltzTraP2 26.3.1", "known_error": "In our tests on 28 metals, its plasma frequencies missed the measured ones by 13% in the median and were mostly too high, most of all in the magnets Fe and FeSn, at 1.7 and 2.6 times the measured."}, "notes": ["BoltzTraP2 interpolated the bands from 480 irreducible k-points. The sums over the Fermi surface are at 300 K, without spin–orbit coupling. The plasma frequency is Drude's, unscreened. All electrons are taken to have one mean free path λ, which isn't calculated. Correlations that make electrons heavier are left out."], "caution": "The crystal's structure or ground state is in some doubt; see the notes after the results.", "values": {"plasma_frequency_eV": 5.01, "rms_fermi_velocity_1e5_m_per_s": 9.03, "resistivity_times_mean_free_path_1e-16_ohm_m2": 18.1, "lowest_plasma_frequency_eV": 3.97, "highest_plasma_frequency_eV": 5.46, "resistivity_times_mean_free_path_along_best_axis_1e-16_ohm_m2": 15.6, "resistivity_times_mean_free_path_along_worst_axis_1e-16_ohm_m2": 26.7}, "structure": {"cell": {"a": 4.75, "c": 3.974}, "sites": [["Sr", "1a", 0, 0, 0], ["Ag", "1d", "1/3", "2/3", 0.5], ["Au", "1f", "2/3", "1/3", 0.5]], "relaxed_in": "r²SCAN", "starting_structure": "a calculated one from the Alexandria database"}, "ground_state": {"method": "r²SCAN", "program": "dft", "energy_above_hull_meV_per_atom": 17, "magnetic_order": "none"}, "notes_on_the_results": {"notes": ["The plasma frequency is 5.46 eV in the ab plane and 3.97 along c, with a root mean square of 5.01. On their own k-mesh, these sums have 0.31 states per eV and atom at the Fermi level.", "The resistivity times λ is 15.6 × 10⁻¹⁶ Ω m² in the ab plane and 26.7 along c, with a harmonic mean of 18.1.", "The remaining notes are on the crystal's structure and ground state.", "The crystal lies 17 meV per atom above another structure of this formula, one built by analogy with a form of SrAuIn, in space group Pnma."]}, "run_times": {"this_property": ["r²SCAN single point with band energies, 5 runs (3 atoms, 640 k-points): from 18 s to 39 s (both of those: bands at 320 k-points) on 4 vCPUs, summing to 2.1 min.", "BoltzTraP2, band interpolation and Boltzmann transport, 3 runs (3 atoms, 2 bands): from 5 s (98 irreducible k-points) to 8 s (480 irreducible k-points) on 4 vCPUs (AMD EPYC), summing to 19 s.", "Together these used 9.6 vCPU-minutes."]}}